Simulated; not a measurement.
{"formula": "Cd3In2S6", "space_group": "R3", "property": "band gap", "method": {"name": "HSE06, without phonons or spin–orbit coupling, but for the values that name the coupling", "program": "dft", "known_error": "In our tests on 150 semiconductors to which it gave 1 to 4 eV, HSE06 missed the measured gap by 0.3 eV on average, and was up to about 1 eV too narrow in ionic ones."}, "notes": ["Coordinates of k are in the reciprocal axes of the conventional cell."], "values": {"band_gap_eV": 2.28, "gap_type": "direct", "valence_top_at": "Γ", "conduction_bottom_at": "Γ", "least_direct_gap_eV": 2.28, "band_gap_with_spin_orbit_eV": 2.28}, "structure": {"cell": {"a": 7.047, "c": 19.707}, "sites": [["Cd", "9b", 0.001, 0.3098, 0], ["In", "3a", 0, 0, 0.1669], ["In", "3a", 0, 0, 0.4999], ["S", "3a", 0, 0, 0.2929], ["S", "3a", 0, 0, 0.6261], ["S", "3a", 0, 0, 0.9428], ["S", "9b", -0.0047, 0.3329, 0.1288]], "relaxed_in": "r²SCAN+rVV10", "starting_structure": "a calculated one, made by putting other elements into a structure from the Materials Project or the Crystallography Open Database and relaxing it with the learned potential PET-OMat"}, "ground_state": {"method": "r²SCAN+rVV10", "program": "dft", "energy_above_hull_meV_per_atom": 60, "band_gap_eV": 1.67, "magnetic_order": "none"}, "notes_on_the_results": {"notes": ["The valence bands are as high at a point near k = (0.04, 0.08, 0), to within 0.01 eV.", "Spin–orbit coupling doesn't change the gap in r²SCAN on this structure, and so is taken not to change HSE06's."]}, "run_times": {"this_property": ["HSE06 single point with band energies (11 atoms, 50 k-points, bands at 3 k-points): 42 s on 16 vCPUs (AMD EPYC).", "r²SCAN single point, 2 runs (11 atoms): 12 s (50 k-points) and 24 s (162 k-points) on 4 vCPUs.", "r²SCAN single point with band energies, 4 runs (11 atoms, 50 k-points): from 9 s (bands at 3 k-points) to 19 s (bands at 40 k-points) on 4 vCPUs (Intel Xeon), summing to 50 s.", "r²SCAN+SOC single point with band energies (11 atoms, 50 k-points, with a search for the band edges over many further k-points): 20 s on 16 vCPUs (AMD EPYC).", "Together these used 22 vCPU-minutes.", "Of these, the runs added for a study of the band edges with spin–orbit coupling (methods run: r²SCAN, r²SCAN+SOC) used 11 vCPU-minutes.", "A calculation may also rest on runs that weren't added for it."]}}